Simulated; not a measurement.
{"formula": "CsPuSnSe3", "space_group": "P2_1/m", "property": "electric field gradients and quadrupole couplings", "method": {"name": "r²SCAN+rVV10", "program": "dft", "known_error": "In our tests on 74 crystals, none a known magnet or with a U, 83 quadrupole couplings lay typically 10% from the measured ones, but small ones can be far off, and in four salts with nearly degenerate d orbitals Fe's Mössbauer splittings were mostly 1.6 to 3 times too large."}, "notes": ["The gradients are for atoms at rest. Vzz is the tensor's principal value of largest size. A coupling is the size of eQVzz/h, for the isotope's tabulated quadrupole moment Q (Stone, IAEA, INDC(NDS)-0833, 2021). A site's number counts its element's sites in the structure's order.", "Spin–orbit coupling is left out, which can move the gradients at and beside Pu and Sn. In our tests it moved some heavy elements' by next to nothing, and Bi's in Bi₂Se₃ by over half.", "The gradients are those of the magnetic state, whose order, uneven filling of the orbitals or slight distortion can give a site a gradient or an asymmetry that the structure's symmetry forbids. Where it makes a site's atoms differ, the largest is given. An NQR line leaves out the hyperfine field of that order, which would split it.", "The remaining notes are on the crystal's structure and ground state.", "A partly filled 5f shell has several states in r²SCAN, and a calculation can end in one that is up to 0.1 eV per atom above the lowest, with another gap and another ranking of the magnetic orders.", "r²SCAN puts the filled 5f levels of plutonium too high and the empty ones too low, so the real gap may be much wider than r²SCAN's.", "The ground state's two gaps alone don't show whether spin–orbit coupling has inverted the bands.", "r²SCAN+rVV10 can choose the wrong magnetic order, or give one to a crystal that really has none."], "caution": "Some of these results are doubtful; see the notes after them.", "structure": {"cell": {"a": 9.158, "b": 4.259, "c": 11.56, "beta": 109.69}, "sites": [["Cs", "2e", 0.2281, 0.25, 0.2674], ["Pu", "2e", 0.6381, 0.25, 0.1535], ["Sn", "2e", 0.1377, 0.25, 0.5603], ["Se", "2e", 0.1228, 0.25, 0.7839], ["Se", "2e", 0.5906, 0.25, 0.8944], ["Se", "2e", 0.6594, 0.25, 0.4151]], "relaxed_in": "r²SCAN+rVV10", "starting_structure": "a calculated one from the Alexandria database"}, "values": {"sites": {"Cs": {"Vzz_1e21_V_per_m2": -7.23, "asymmetry": 0.3, "Vzz_axis": "at 44° to its shortest bond (to Se)", "isotope": "133Cs", "quadrupole_coupling_size_MHz": 0.6, "highest_NQR_line_MHz": 0.127}, "Pu": {"Vzz_1e21_V_per_m2": null}, "Sn": {"Vzz_1e21_V_per_m2": -11.8, "asymmetry": 0.16}, "Se1": {"Vzz_1e21_V_per_m2": 23.7, "asymmetry": 0.14}, "Se2": {"Vzz_1e21_V_per_m2": -2.44, "asymmetry": 0.79}, "Se3": {"Vzz_1e21_V_per_m2": -16.6, "asymmetry": 0.9}}}, "ground_state": {"method": "r²SCAN+rVV10", "program": "dft", "energy_above_hull_meV_per_atom": 19, "magnetic_order": "ferromagnetic", "kind_of_order_is_decided_in_this_method": false}, "notes_on_the_results": {"notes": ["In 10²¹ V/m², Vzz comes out as +11.1 (asymmetry 0.19) at Pu. That isn't given as a value, since the f shell may be partly filled, and this calculation can't be relied on for which of its orbitals are filled.", "Where the asymmetry is near 1, Vzz's sign and axis say little.", "The remaining notes are on the crystal's structure and ground state.", "The ground state's moments on plutonium are the spins alone, without the orbital moments that spin–orbit coupling brings. The real moments on plutonium, and their order, may be quite different, or they may vanish.", "The magnetic order is undecided, since the lowest states are too close to rank with confidence."]}, "run_times": {"this_property": ["r²SCAN+rVV10 single point with electric field gradients (12 atoms, 128 k-points, spin-polarised): 3.7 min on 16 vCPUs (Intel Xeon)."]}}